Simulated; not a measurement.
{"formula": "NaBa4Ru3O12", "space_group": "P6_3mc", "property": "a calculation that gave no result", "of": {"calculation": "the vibrations' shifts with pressure"}, "method": {"name": "the vibrations' shifts with pressure, for the crystal as relaxed in r²SCAN", "program": "dft"}, "notes": ["The remaining notes are on the crystal's structure and ground state.", "r²SCAN can choose the wrong magnetic order, or give one to a crystal that really has none."], "caution": "Some of these results are doubtful; see the notes after them.", "structure": {"cell": {"a": 5.802, "c": 19.269}, "sites": [["Na", "2b", "1/3", "2/3", -0.0012], ["Ba", "2a", 0, 0, 0.0562], ["Ba", "2b", "1/3", "2/3", 0.1851], ["Ba", "2b", "1/3", "2/3", 0.4371], ["Ba", "2b", "1/3", "2/3", 0.8118], ["Ru", "2a", 0, 0, 0.2372], ["Ru", "2a", 0, 0, 0.3766], ["Ru", "2b", "1/3", "2/3", 0.6211], ["O", "6c", 0.1501, 0.8499, 0.3031], ["O", "6c", 0.1568, 0.8432, 0.9279], ["O", "6c", 0.1646, 0.8354, 0.6834], ["O", "6c", 0.4868, 0.5132, 0.5675]], "relaxed_in": "r²SCAN", "starting_structure": "a measured one from the Crystallography Open Database"}, "ground_state": {"method": "r²SCAN", "program": "dft", "energy_above_hull_meV_per_atom": 0, "magnetic_order": "antiferromagnetic"}, "notes_on_the_results": {"notes": ["Those differ slightly, which adds to the error of any difference between the runs, and can by itself fail a check.", "It was stopped before it finished.", "The remaining notes are on the crystal's structure and ground state.", "Without a U, the gap in r²SCAN of a compound with moments on an open d shell can be several times too narrow.", "The ground state leaves out spin–orbit coupling, which is strong on Ru, and can change or remove the moments, and with them the order and any gap."]}, "run_times": {"this_calculation": ["r²SCAN relaxation in a fixed cell, 5 runs (40 atoms, 98 k-points, spin-polarised): from 72 s (2 steps) to 2.5 min (6 steps) on 16 vCPUs (AMD EPYC), summing to 9.3 min.", "r²SCAN finite-difference Γ-point phonons with their ground state (40 atoms, 54 k-points, spin-polarised): 66 min on 16 vCPUs (Intel Xeon).", "r²SCAN finite-difference Γ-point phonons with their ground state (40 atoms, 243 k-points, spin-polarised): 3.8 h on 16 vCPUs (AMD EPYC).", "r²SCAN finite-difference Γ-point phonons with their ground state, unfinished (40 atoms, 243 k-points, spin-polarised): 9.5 h on 16 vCPUs (Intel Xeon).", "Together these used 233 vCPU-hours."]}}